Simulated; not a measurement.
{"formula": "PbRhIO6", "space_group": "P312", "property": "refractive index and optical absorption", "method": {"name": "r²SCAN with spin–orbit coupling, by independent particles, with the shift that would give HSE06's gap without the coupling, and without excitons, local fields or phonons", "program": "dft", "known_error": "In our tests it missed 15 measured gaps of compounds of Tl, Pb or Bi by 0.4 eV on average, mostly too low, and eight refractive indices were 4% too high."}, "notes": ["Each transition is smeared by 0.1 eV, which limits how well an onset is placed.", "In our tests on five halides of Tl or Pb, HSE06's gap with the coupling was 0.4 to 1.0 eV narrower than the measured one.", "The remaining notes are on the crystal's structure and ground state.", "In our tests on compounds of Rh, Ir, Pd, Pt or Au with oxygen or a halogen, the gap in r²SCAN was typically 30 to 50% narrower than HSE06's, which may itself be too wide.", "With spin–orbit coupling a gap in r²SCAN is usually too narrow, so it needn't be nearer the real one than the gap without."], "values": {"refractive_index_at_long_wavelengths": 2.29, "electronic_permittivity": 5.26, "refractive_index_at_589_nm": 2.43, "refractive_index_at_589_nm_by_polarisation": {"across c": 2.5, "along c": 2.29}, "birefringence_at_long_wavelengths": 0.152, "birefringence_at_589_nm": 0.204, "abbe_number": null, "onset_of_direct_absorption_at_1_per_μm_eV": 2.75, "onset_above_band_gap_eV": 0.57, "onset_of_direct_absorption_at_10_per_μm_eV": 3.16, "direct_absorption_at_589_nm_per_μm": 0, "efficiency_of_an_ideal_solar_cell_0.5_μm_thick_by_direct_absorption_percent": 6.4}, "structure": {"cell": {"a": 5.224, "c": 5.411}, "sites": [["Pb", "1a", 0, 0, 0], ["Rh", "1d", "1/3", "2/3", 0.5], ["I", "1f", "2/3", "1/3", 0.5], ["O", "6l", 0.3778, 0.0153, 0.6987]], "relaxed_in": "r²SCAN", "starting_structure": "a calculated one from the Alexandria database"}, "ground_state": {"method": "r²SCAN", "program": "dft", "energy_above_hull_meV_per_atom": 35, "magnetic_order": "none"}, "notes_on_the_results": {"notes": ["Every transition is moved up by 1.27 eV, which without the coupling would make the least direct gap 2.94 eV, as in HSE06. The coupling narrows r²SCAN's least direct gap by 0.30 eV, to 1.37 eV, which the shift makes 2.64 eV. It narrows r²SCAN's band gap by 0.32 eV, and the same change turns the 2.49 eV in HSE06 into 2.17 eV.", "Some polarisation reaches 1 per μm at 2.73 eV, and at 2.94 eV all of them do, a spread of 0.22 eV. By axis, it is first reached at 2.73 eV across c and 2.94 eV along c.", "Up to 10 eV, the mean ε₂, smoothed by 0.1 eV, has peaks of 3.6 at 4.5 eV, 6.9 at 6.5 eV and 5.4 at 7.5 eV.", "The mean index rises by 0.1554 from 656 to 486 nm, for an Abbe number of 9.2, which doesn't count, since the crystal absorbs at or near those wavelengths.", "Sunlight (AM1.5G) offers 11.1 mA/cm² above the band gap of 2.17 eV, of which a film 500 nm thick on a mirror, with no reflection at its front, absorbs 3.7 by direct transitions. With only the radiative loss of a perfect absorber with that gap, a film's efficiency would be 6.4%. With so indirect a gap a real film also absorbs with a phonon's help, as silicon does, and could be far more efficient.", "Without the coupling, by the same functional and shift, absorption would reach 1 per μm at 2.98 eV, which is 0.49 eV above its band gap of 2.49 eV; the spread between polarisations would be 0.18 eV; the index at 589 nm would be 2.39; a film's efficiency would be 4.0%."]}, "run_times": {"this_property": ["r²SCAN single point (9 atoms, 81 k-points): 7 s on 4 vCPUs (Intel Xeon).", "HSE06 single point with band energies (9 atoms, 5×5×5 k-mesh, bands at 6 k-points): 39 s on 16 vCPUs (Intel Xeon).", "r²SCAN+SOC single point with band energies (9 atoms, 81 k-points, with a search for the band edges over many further k-points): 10 s on 16 vCPUs (Intel Xeon).", "r²SCAN+SOC single point with independent-particle optics (9 atoms, 294 k-points, 18,816-point k-mesh for the optics, 150 bands): 7.9 min on 16 vCPUs (AMD EPYC).", "r²SCAN single point with independent-particle optics (9 atoms, 294 k-points, 18,816-point k-mesh for the optics, 75 bands): 3.3 min on 16 vCPUs (Intel Xeon).", "r²SCAN single point with independent-particle optics (9 atoms, 150 k-points, 75-point k-mesh for the optics, 75 bands, k·p interpolation between the k-points): 31 s on 4 vCPUs (Intel Xeon).", "Together these used 3.3 vCPU-hours."]}}